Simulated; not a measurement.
{"material": "PdCoO₂ on InGaP₂(001)", "family": "semiconductors under one contact", "design": {"semiconductor": "InGaP2", "face": "(001)", "contact": "PdCoO2"}, "name": "PdCoO₂ on InGaP₂(001)", "semiconductor": "InGaP2", "semiconductor_face": "(001)", "contact": "PdCoO2", "contact_structure": "delafossite", "contact_space_group": "R-3m", "spin": "none, so any magnetic order is left out", "terminating_element": null, "segregated_element": null, "method": "Periodic cells of alternating semiconductor and contact, each with two interfaces and its own orientation of the contact, which takes the strain. The learned potential PET-MAD chose each cell's endings and arrangement. Our DFT code then relaxed all but the semiconductor's middle in r²SCAN (PAW, 480 eV). A barrier joins r²SCAN's Fermi level to the bulk's HSE06 band edges through the electrostatic potential in that middle, with spin–orbit coupling in the valence edge. It and the interface energy are means of the cell's two interfaces. The interface energy is against the bulk semiconductor and the strained contact, whose strain energy is the learned potential's, at the chemical potentials given, which are in the middle of any range that is left free, and against the pure element for any added atoms. That with no reservoir has each cell at the potentials that favour it least, of those that the two crystals allow with the difference between the two mixed elements held as given. A relaxation has settled once its forces are under 0.12 eV/Å and the next step promises under 0.03 eV, or once they are under 0.35 eV/Å and two steps have gained under 0.03 eV.", "check_against_measurements": {"summary": "The calculated electron barriers were compared with 84 published values, for cleanly laid metals and a few silicides on 16 semiconductors, and their difference between two semiconductors under one contact was 0.42 eV off (root mean square), or 0.38 eV without two partly finished cases. Diamond, SiC, GaN and ZnO were then set aside, as their barriers had been 0.6 to 1.2 eV off in separate checks of changing the contact, and on the other eleven it was 0.30 eV off, against 0.58 eV for predicting none, with barriers that were 0.16 eV too low on average, and nearly 0.4 eV on ZnS, ZnTe and CdTe. The difference between two contacts on one III–V crystal was worse than predicting none, and so was that between two nitrides or other such compounds on Si or Ge. On Ge, counting a later comparison, six of the seven contacts that were calculated under 0.35 eV measure 0.49 to 0.60. The ordered alloys, InAs, GaSb, AlSb, AlP, BP, BAs, BeTe, CdSe, the polar faces of CdS, compound contacts on any of these but Si and Ge, hole barriers, interface energies and the effect of changing the face are unchecked.", "properties": {"electron barrier": {"bar": "missed, with an error in a change of 0.42 eV, against a bar of 0.40 and 1.50 for predicting no change, once two partly finished cases are counted", "least_change_taken_as_resolved": "0.45 eV"}}, "failed": {"a barrier's change between two contacts on one III–V crystal": "an error in a change of 0.22 eV, against a bar of 0.40 and 0.17 for predicting no change", "a barrier's change between two nitrides or other such compounds on Si or Ge": "an error in a change of 0.36 eV, against a bar of 0.40 and 0.26 for predicting no change"}}, "notes": ["every interface is clean and at 0 K; the search lets the outer 3 to 4 Å of each crystal mix, which for a reactive metal can take up most or all of the contact, as that may be only 11 Å thick", "the search is short and can miss the lowest arrangement, and the barriers have no image lowering or band bending", "the k-mesh is shifted to leave out the zone's centre, so states at a band's very edge aren't sampled; a negative barrier means that the Fermi level lies in the band, and its size is rough", "VASP supplied the band edges' small steps from the k-mesh to the true extrema, and the spin–orbit shift", "the two mixed elements' chemical potentials differ as the energies of formation of InP and GaP do, or as nearly as the contact allows", "InGaP₂ is an ordered crystal, which stands for the alloy with equal parts"], "caution": "Some of these results are doubtful; see the notes after them.", "electron_barrier_eV": 0.18, "hole_barrier_eV": 1.56, "hse06_band_gap_eV": 1.73, "interface_energy_J_per_m2": -1.65, "interface_energy_with_no_reservoir_J_per_m2": 0.43, "values_are": "means over the cells", "cells_without_a_result": 0, "barrier_standard_error_eV": 0.1, "barrier_standard_error_is": "from the 0.14 eV by which such a contact's cells usually scatter", "chemical_potentials_against_the_elements_eV": {"In": -0.35, "Ga": -0.64, "P": -0.35, "Pd": -1.44, "Co": -1.44, "O": -0.72}, "cells": [{"contact_face": "(0001)", "contact_strains_percent": [0.1, -3.6], "area_angstrom2": 80.1, "formula": "Co36Ga20In25O74P40Pd24", "electron_barrier_eV": 0.2, "hole_barrier_eV": 1.53, "interface_energy_J_per_m2": -1.8, "k_mesh": [6, 2, 1], "largest_force_eV_per_angstrom": 0.103, "relaxation_settled": true, "thickest_mixed_layer_angstrom": 1.7, "contact_atoms": 134, "contact_atoms_over_3.6_angstrom_from_the_semiconductors": 85, "structure_from_the_learned_potential": {"lattice_angstrom": [[4.002, 4.002, 0.0], [-12.006, 8.004, 0.0], [2.525, -1.597, 40.335]], "species": ["O", "O", "O", "O", "O", "O", "O", "O", "O", "O", "O", "O", "Co", "Co", "Co", "Co", "Co", "Co", "Co", "Co", "Co", "Co", "Co", "Co", "O", "O", "O", "O", "O", "O", "O", "O", "O", "O", "O", "O", "In", "In", "In", "In", "In", "O", "P", "P", "P", "P", "P", "Ga", "Ga", "Ga", "Ga", "Ga", "P", "P", "P", "P", "P", "In", "In", "In", "In", "In", "P", "P", "P", "P", "P", "Ga", "Ga", "Ga", "Ga", "Ga", "P", "P", "P", "P", "P", "In", "In", "In", "In", "In", "P", "P", "P", "P", "P", "Ga", "Ga", "Ga", "Ga", "Ga", "P", "P", "P", "P", "P", "In", "In", "In", "In", "In", "P", "P", "P", "P", "P", "Ga", "Ga", "Ga", "Ga", "Ga", "P", "O", "P", "P", "P", "P", "In", "In", "In", "In", "In", "O", "O", "O", "O", "O", "O", "O", "O", "O", "O", "O", "O", "Co", "Co", "Co", "Co", "Co", "Co", "Co", "Co", "Co", "Co", "Co", "Co", "O", "O", "O", "O", "O", "O", "O", "O", "O", "O", "O", "O", "Pd", "Pd", "Pd", "Pd", "Pd", "Pd", "Pd", "Pd", "Pd", "Pd", "Pd", "Pd", "O", "O", "O", "O", "O", "O", "O", "O", "O", "O", "O", "O", "Co", "Co", "Co", "Co", "Co", "Co", "Co", "Co", "Co", "Co", "Co", "Co", "O", "O", "O", "O", "O", "O", "O", "O", "O", "O", "O", "O", "Pd", "Pd", "Pd", "Pd", "Pd", "Pd", "Pd", "Pd", "Pd", "Pd", "Pd", "Pd"], "cartesian_positions_angstrom": [[1.348, 2.951, -13.702], [0.695, 5.647, -13.686], [-3.996, 4.317, -13.643], [-7.942, 10.287, -13.667], [-1.305, 3.629, -13.657], [-9.978, 8.247, -13.666], [-1.981, 6.297, -13.638], [-0.597, 0.952, -13.668], [-7.326, 7.636, -13.638], [-4.649, 6.983, -13.615], [-6.66, 4.946, -13.617], [-5.289, 9.594, -13.59], [-9.517, 9.82, -12.775], [1.831, 4.488, -12.762], [-6.205, 6.502, -12.718], [-2.855, 3.179, -12.715], [-0.834, 5.167, -12.699], [-3.523, 5.846, -12.674], [-5.519, 3.83, -12.655], [-0.16, 2.507, -12.685], [-6.871, 9.161, -12.658], [-8.848, 7.172, -12.648], [-11.515, 7.823, -12.667], [-4.173, 8.494, -12.588], [-1.743, 2.015, -11.775], [0.982, 1.382, -11.72], [-5.09, 5.385, -11.661], [2.898, 3.343, -11.697], [-2.365, 4.736, -11.658], [0.338, 4.102, -11.677], [-8.448, 8.746, -11.663], [-6.379, 10.706, -11.651], [-0.394, 6.669, -11.623], [-7.704, 6.053, -11.606], [-3.002, 7.341, -11.587], [-5.744, 8.068, -11.451], [1.104, 5.633, -10.136], [-9.817, 10.016, -10.044], [-2.242, 6.051, -9.988], [-6.124, 6.234, -10.001], [-5.923, 9.722, -9.883], [-1.204, 2.403, -9.131], [-4.159, 6.048, -8.374], [-7.936, 9.961, -8.359], [0.13, 2.115, -8.378], [-7.994, 5.989, -8.32], [-0.358, 5.952, -8.239], [-8.012, 8.005, -7.003], [-4.028, 4.026, -7.06], [-3.992, 7.988, -6.998], [0.072, 0.045, -7.103], [0.046, 3.977, -6.922], [-9.993, 8.004, -5.727], [-2.002, 8.004, -5.719], [-6.001, 8.002, -5.725], [2.085, 4.021, -5.73], [-2.028, 3.983, -5.732], [-6.003, 10.005, -4.164], [-2.001, 6.003, -4.164], [-6.003, 6.003, -4.164], [2.001, 2.001, -4.164], [-2.001, 2.001, -4.164], [-8.004, 6.003, -2.616], [0.0, 6.003, -2.616], [-4.002, 6.003, -2.616], [-8.004, 10.005, -2.616], [0.0, 2.001, -2.616], [-8.004, 8.004, -1.308], [-4.002, 4.002, -1.308], [-4.002, 8.004, -1.308], [0.0, 0.0, -1.308], [0.0, 4.002, -1.308], [-10.005, 8.004, 0.0], [-2.001, 8.004, 0.0], [-6.003, 8.004, 0.0], [2.001, 4.002, 0.0], [-2.001, 4.002, 0.0], [-6.003, 10.005, 1.549], [-2.001, 6.003, 1.549], [-6.003, 6.003, 1.549], [2.001, 2.001, 1.549], [-2.001, 2.001, 1.549], [-8.004, 6.003, 3.098], [0.0, 6.003, 3.098], [-4.002, 6.003, 3.098], [-8.004, 10.005, 3.098], [0.0, 2.001, 3.098], [-8.004, 8.004, 4.406], [-4.002, 4.002, 4.406], [-4.002, 8.004, 4.406], [0.0, 0.0, 4.406], [0.0, 4.002, 4.406], [-9.996, 8.003, 5.726], [-2.007, 8.006, 5.709], [-6.002, 8.011, 5.722], [2.002, 3.99, 5.71], [-2.002, 3.978, 5.718], [-2.026, 5.995, 7.224], [-6.042, 6.003, 7.248], [-2.019, 1.971, 7.26], [-9.986, 10.013, 7.263], [-5.969, 10.011, 7.272], [-4.03, 5.989, 8.783], [0.002, 1.96, 8.799], [-0.046, 5.991, 8.803], [-7.97, 10.0, 8.833], [-7.99, 6.008, 8.878], [-0.132, 3.962, 10.046], [-4.086, 4.008, 10.073], [-11.737, 7.98, 10.102], [-4.018, 7.953, 10.111], [-7.869, 8.046, 10.173], [-2.135, 3.949, 11.416], [2.979, 4.156, 11.452], [-2.041, 7.924, 11.445], [-9.825, 8.068, 11.513], [-5.912, 7.927, 11.539], [1.417, 4.004, 11.777], [-5.581, 10.023, 12.978], [-2.127, 5.895, 12.997], [-6.167, 5.83, 13.091], [-2.754, 2.177, 13.119], [1.42, 1.893, 13.18], [-7.914, 5.275, 14.587], [-0.562, 5.884, 14.604], [-5.275, 4.574, 14.692], [-3.238, 6.496, 14.696], [-2.582, 3.819, 14.71], [-8.618, 7.825, 14.755], [-5.932, 7.151, 14.755], [-6.592, 9.875, 14.766], [-11.241, 8.573, 14.788], [2.085, 5.219, 14.792], [-9.293, 10.498, 14.793], [0.1, 3.136, 14.805], [-2.8, 8.073, 15.705], [-4.139, 3.416, 15.719], [-8.148, 9.378, 15.747], [3.203, 4.067, 15.764], [0.534, 4.719, 15.762], [-7.481, 6.741, 15.751], [-5.463, 8.725, 15.747], [-4.793, 6.056, 15.765], [-10.134, 7.406, 15.778], [-2.127, 5.384, 15.78], [-1.454, 2.729, 15.801], [1.201, 2.066, 15.878], [-1.688, 6.955, 16.688], [-3.047, 2.29, 16.719], [-4.323, 7.608, 16.7], [-6.342, 5.593, 16.708], [-3.659, 4.927, 16.72], [-7.695, 10.936, 16.726], [-6.99, 8.27, 16.716], [-9.014, 6.253, 16.717], [-1.0, 4.282, 16.743], [1.661, 3.643, 16.763], [-9.648, 8.921, 16.765], [-0.359, 1.589, 16.781], [-4.338, 7.605, 18.716], [-1.685, 6.947, 18.717], [-6.344, 5.597, 18.719], [-3.674, 4.935, 18.733], [-1.01, 4.276, 18.747], [1.652, 3.622, 18.755], [-7.69, 10.94, 18.728], [-3.032, 2.282, 18.734], [-0.355, 1.6, 18.764], [-9.669, 8.931, 18.75], [-7.003, 8.269, 18.72], [-9.015, 6.262, 18.721], [-4.349, 7.604, 20.72], [-1.686, 6.942, 20.727], [-6.35, 5.604, 20.721], [-3.687, 4.942, 20.732], [-1.021, 4.276, 20.743], [1.645, 3.61, 20.744], [-7.688, 10.945, 20.724], [-3.023, 2.277, 20.736], [-0.353, 1.61, 20.749], [-9.691, 8.943, 20.735], [-7.018, 8.271, 20.716], [-9.017, 6.27, 20.718], [-3.892, 9.147, 21.7], [-5.23, 4.481, 21.71], [-5.893, 7.146, 21.697], [-3.228, 6.484, 21.71], [-0.563, 5.819, 21.716], [2.104, 5.152, 21.716], [-11.232, 8.483, 21.708], [-2.564, 3.818, 21.717], [0.104, 3.151, 21.721], [-9.231, 10.485, 21.705], [-6.56, 9.815, 21.692], [-8.561, 7.812, 21.696], [-7.433, 6.688, 22.672], [-4.77, 6.025, 22.685], [-5.436, 8.69, 22.671], [-2.769, 8.026, 22.695], [-4.105, 3.36, 22.696], [-1.438, 2.693, 22.694], [1.235, 2.021, 22.686], [-2.105, 5.36, 22.697], [0.563, 4.695, 22.695], [3.235, 4.022, 22.678], [-10.102, 7.352, 22.673], [-8.099, 9.356, 22.663], [-4.783, 6.028, 24.684], [-2.11, 5.369, 24.7], [-2.766, 8.012, 24.708], [-4.118, 3.356, 24.696], [-1.45, 2.702, 24.688], [1.227, 2.024, 24.677], [-8.116, 9.357, 24.648], [0.555, 4.696, 24.69], [3.228, 4.034, 24.661], [-10.094, 7.355, 24.666], [-7.441, 6.67, 24.666], [-5.429, 8.689, 24.665]]}, "structure_relaxed_in_r2scan": {"lattice_angstrom": [[4.002, 4.002, 0.0], [-12.006, 8.004, 0.0], [2.526, -1.588, 40.388]], "species": ["O", "O", "O", "O", "O", "O", "O", "O", "O", "O", "O", "O", "Co", "Co", "Co", "Co", "Co", "Co", "Co", "Co", "Co", "Co", "Co", "Co", "O", "O", "O", "O", "O", "O", "O", "O", "O", "O", "O", "O", "In", "In", "In", "In", "In", "O", "P", "P", "P", "P", "P", "Ga", "Ga", "Ga", "Ga", "Ga", "P", "P", "P", "P", "P", "In", "In", "In", "In", "In", "P", "P", "P", "P", "P", "Ga", "Ga", "Ga", "Ga", "Ga", "P", "P", "P", "P", "P", "In", "In", "In", "In", "In", "P", "P", "P", "P", "P", "Ga", "Ga", "Ga", "Ga", "Ga", "P", "P", "P", "P", "P", "In", "In", "In", "In", "In", "P", "P", "P", "P", "P", "Ga", "Ga", "Ga", "Ga", "Ga", "P", "O", "P", "P", "P", "P", "In", "In", "In", "In", "In", "O", "O", "O", "O", "O", "O", "O", "O", "O", "O", "O", "O", "Co", "Co", "Co", "Co", "Co", "Co", "Co", "Co", "Co", "Co", "Co", "Co", "O", "O", "O", "O", "O", "O", "O", "O", "O", "O", "O", "O", "Pd", "Pd", "Pd", "Pd", "Pd", "Pd", "Pd", "Pd", "Pd", "Pd", "Pd", "Pd", "O", "O", "O", "O", "O", "O", "O", "O", "O", "O", "O", "O", "Co", "Co", "Co", "Co", "Co", "Co", "Co", "Co", "Co", "Co", "Co", "Co", "O", "O", "O", "O", "O", "O", "O", "O", "O", "O", "O", "O", "Pd", "Pd", "Pd", "Pd", "Pd", "Pd", "Pd", "Pd", "Pd", "Pd", "Pd", "Pd"], "cartesian_positions_angstrom": [[1.349, 2.957, -13.711], [0.697, 5.653, -13.7], [-3.992, 4.322, -13.659], [-7.948, 10.295, -13.676], [-1.302, 3.633, -13.674], [-9.983, 8.254, -13.674], [-1.978, 6.298, -13.657], [-0.598, 0.958, -13.68], [-7.328, 7.641, -13.652], [-4.647, 6.986, -13.633], [-6.658, 4.945, -13.644], [-5.294, 9.6, -13.609], [-9.52, 9.828, -12.779], [1.83, 4.497, -12.766], [-6.207, 6.507, -12.732], [-2.856, 3.189, -12.728], [-0.835, 5.176, -12.71], [-3.522, 5.852, -12.686], [-5.517, 3.837, -12.674], [-0.162, 2.516, -12.7], [-6.874, 9.166, -12.671], [-8.851, 7.178, -12.663], [-11.519, 7.83, -12.675], [-4.174, 8.5, -12.613], [-1.742, 2.033, -11.772], [0.974, 1.39, -11.708], [-5.092, 5.389, -11.66], [2.891, 3.352, -11.68], [-2.365, 4.745, -11.65], [0.341, 4.106, -11.666], [-8.453, 8.748, -11.658], [-6.376, 10.709, -11.644], [-0.395, 6.672, -11.613], [-7.711, 6.052, -11.616], [-2.997, 7.35, -11.594], [-5.742, 8.074, -11.449], [1.085, 5.611, -10.157], [-9.808, 10.003, -10.064], [-2.259, 6.077, -9.997], [-6.135, 6.271, -10.012], [-5.918, 9.69, -9.892], [-1.241, 2.22, -9.048], [-4.168, 6.04, -8.364], [-7.938, 9.97, -8.354], [0.148, 2.069, -8.363], [-7.997, 5.995, -8.31], [-0.371, 5.953, -8.236], [-8.004, 8.005, -7.009], [-4.028, 4.023, -7.07], [-3.996, 7.991, -7.008], [0.09, 0.025, -7.076], [0.035, 3.969, -6.937], [-9.982, 8.002, -5.704], [-2.002, 8.005, -5.71], [-6.001, 8.006, -5.71], [2.077, 4.021, -5.723], [-2.031, 3.981, -5.723], [-6.003, 10.005, -4.164], [-2.001, 6.003, -4.164], [-6.003, 6.003, -4.164], [2.001, 2.001, -4.164], [-2.001, 2.001, -4.164], [-8.004, 6.003, -2.616], [0.0, 6.003, -2.616], [-4.002, 6.003, -2.616], [-8.004, 10.005, -2.616], [0.0, 2.001, -2.616], [-8.004, 8.004, -1.308], [-4.002, 4.002, -1.308], [-4.002, 8.004, -1.308], [0.0, 0.0, -1.308], [0.0, 4.002, -1.308], [-10.005, 8.004, 0.0], [-2.001, 8.004, 0.0], [-6.003, 8.004, 0.0], [2.001, 4.002, 0.0], [-2.001, 4.002, 0.0], [-6.003, 10.005, 1.549], [-2.001, 6.003, 1.549], [-6.003, 6.003, 1.549], [2.001, 2.001, 1.549], [-2.001, 2.001, 1.549], [-8.004, 6.003, 3.098], [0.0, 6.003, 3.098], [-4.002, 6.003, 3.098], [-8.004, 10.005, 3.098], [0.0, 2.001, 3.098], [-8.004, 8.004, 4.406], [-4.002, 4.002, 4.406], [-4.002, 8.004, 4.406], [0.0, 0.0, 4.406], [0.0, 4.002, 4.406], [-9.998, 8.006, 5.718], [-2.008, 8.009, 5.703], [-6.002, 8.015, 5.716], [2.001, 3.987, 5.698], [-2.004, 3.982, 5.707], [-2.03, 5.996, 7.228], [-6.04, 6.007, 7.258], [-2.02, 1.969, 7.25], [-9.984, 10.012, 7.268], [-5.967, 10.015, 7.281], [-4.027, 5.99, 8.78], [-0.006, 1.963, 8.781], [-0.042, 5.984, 8.781], [-7.973, 10.01, 8.826], [-7.99, 6.02, 8.872], [-0.134, 3.962, 10.042], [-4.079, 3.994, 10.076], [-11.74, 7.988, 10.105], [-4.021, 7.961, 10.122], [-7.866, 8.055, 10.189], [-2.122, 3.952, 11.402], [2.966, 4.171, 11.437], [-2.03, 7.93, 11.428], [-9.837, 8.081, 11.492], [-5.91, 7.96, 11.536], [1.409, 4.015, 11.776], [-5.48, 10.065, 13.005], [-2.137, 5.912, 12.995], [-6.175, 5.849, 13.076], [-2.752, 2.188, 13.121], [1.409, 1.891, 13.178], [-7.902, 5.265, 14.582], [-0.548, 5.898, 14.547], [-5.273, 4.573, 14.678], [-3.239, 6.493, 14.691], [-2.586, 3.811, 14.692], [-8.616, 7.798, 14.729], [-5.926, 7.138, 14.754], [-6.582, 9.861, 14.742], [-11.241, 8.561, 14.76], [2.089, 5.216, 14.768], [-9.29, 10.489, 14.76], [0.098, 3.127, 14.773], [-2.794, 8.068, 15.712], [-4.134, 3.412, 15.713], [-8.144, 9.365, 15.737], [3.205, 4.059, 15.75], [0.535, 4.711, 15.751], [-7.478, 6.73, 15.754], [-5.46, 8.715, 15.749], [-4.79, 6.047, 15.766], [-10.13, 7.393, 15.769], [-2.122, 5.376, 15.776], [-1.451, 2.722, 15.792], [1.203, 2.055, 15.862], [-1.677, 6.944, 16.69], [-3.045, 2.278, 16.71], [-4.321, 7.601, 16.705], [-6.341, 5.588, 16.716], [-3.657, 4.919, 16.72], [-7.696, 10.926, 16.716], [-6.995, 8.263, 16.722], [-9.018, 6.245, 16.72], [-0.996, 4.274, 16.732], [1.661, 3.633, 16.751], [-9.65, 8.915, 16.757], [-0.357, 1.581, 16.768], [-4.337, 7.605, 18.73], [-1.681, 6.942, 18.728], [-6.343, 5.597, 18.734], [-3.671, 4.934, 18.741], [-1.007, 4.274, 18.751], [1.653, 3.62, 18.757], [-7.692, 10.939, 18.734], [-3.031, 2.279, 18.738], [-0.354, 1.597, 18.764], [-9.669, 8.929, 18.754], [-7.004, 8.27, 18.734], [-9.016, 6.261, 18.735], [-4.348, 7.606, 20.737], [-1.685, 6.944, 20.74], [-6.349, 5.605, 20.738], [-3.686, 4.944, 20.744], [-1.02, 4.277, 20.75], [1.647, 3.61, 20.751], [-7.686, 10.945, 20.736], [-3.022, 2.278, 20.745], [-0.352, 1.611, 20.755], [-9.687, 8.942, 20.746], [-7.016, 8.272, 20.734], [-9.015, 6.271, 20.735], [-3.89, 9.149, 21.72], [-5.229, 4.483, 21.726], [-5.892, 7.148, 21.717], [-3.227, 6.485, 21.727], [-0.562, 5.82, 21.729], [2.106, 5.154, 21.727], [-11.23, 8.485, 21.721], [-2.563, 3.819, 21.729], [0.105, 3.152, 21.731], [-9.229, 10.486, 21.718], [-6.559, 9.817, 21.711], [-8.56, 7.815, 21.715], [-7.434, 6.691, 22.697], [-4.77, 6.026, 22.707], [-5.436, 8.692, 22.696], [-2.768, 8.027, 22.716], [-4.105, 3.361, 22.712], [-1.439, 2.694, 22.71], [1.234, 2.024, 22.702], [-2.105, 5.361, 22.715], [0.563, 4.696, 22.71], [3.233, 4.026, 22.695], [-10.104, 7.356, 22.694], [-8.101, 9.36, 22.687], [-4.785, 6.038, 24.711], [-2.111, 5.375, 24.723], [-2.768, 8.021, 24.732], [-4.115, 3.364, 24.719], [-1.449, 2.711, 24.709], [1.227, 2.033, 24.699], [-8.118, 9.37, 24.677], [0.556, 4.704, 24.711], [3.227, 4.046, 24.687], [-10.094, 7.365, 24.693], [-7.444, 6.682, 24.698], [-5.432, 8.7, 24.696]]}}, {"contact_face": "(0001)", "contact_strains_percent": [3.9, -4.4], "area_angstrom2": 96.1, "formula": "Co42Ga24In24O85P42Pd28", "electron_barrier_eV": 0.15, "hole_barrier_eV": 1.58, "interface_energy_J_per_m2": -1.51, "rough_electron_barriers_at_the_semiconductors_upper_and_lower_faces_from_the_field_in_its_middle_eV": [0.08, 0.22], "k_mesh": [6, 2, 1], "largest_force_eV_per_angstrom": 0.062, "relaxation_settled": true, "thickest_mixed_layer_angstrom": 1.2, "contact_atoms": 155, "contact_atoms_over_3.6_angstrom_from_the_semiconductors": 95, "structure_from_the_learned_potential": {"lattice_angstrom": [[4.002, 4.002, 0.0], [-12.006, 12.006, 0.0], [-2.697, 2.541, 37.128]], "species": ["O", "O", "O", "O", "O", "O", "O", "O", "O", "O", "O", "O", "O", "O", "Co", "Co", "Co", "Co", "Co", "Co", "Co", "Co", "Co", "Co", "Co", "Co", "Co", "Co", "O", "O", "O", "O", "O", "O", "O", "O", "O", "O", "O", "O", "O", "O", "In", "In", "In", "In", "In", "In", "P", "P", "P", "P", "P", "P", "Ga", "Ga", "Ga", "Ga", "Ga", "Ga", "P", "P", "P", "P", "P", "P", "In", "In", "In", "In", "In", "In", "P", "P", "P", "P", "P", "P", "Ga", "Ga", "Ga", "Ga", "Ga", "Ga", "P", "P", "P", "P", "P", "P", "In", "In", "In", "In", "In", "In", "P", "P", "P", "P", "P", "P", "Ga", "Ga", "Ga", "Ga", "Ga", "Ga", "P", "P", "P", "P", "P", "P", "In", "In", "In", "In", "In", "In", "P", "P", "P", "P", "P", "P", "O", "Ga", "Ga", "Ga", "Ga", "Ga", "Ga", "O", "O", "O", "O", "O", "O", "O", "O", "O", "O", "O", "O", "O", "O", "Co", "Co", "Co", "Co", "Co", "Co", "Co", "Co", "Co", "Co", "Co", "Co", "Co", "Co", "O", "O", "O", "O", "O", "O", "O", "O", "O", "O", "O", "O", "O", "O", "Pd", "Pd", "Pd", "Pd", "Pd", "Pd", "Pd", "Pd", "Pd", "Pd", "Pd", "Pd", "Pd", "Pd", "O", "O", "O", "O", "O", "O", "O", "O", "O", "O", "O", "O", "O", "O", "Co", "Co", "Co", "Co", "Co", "Co", "Co", "Co", "Co", "Co", "Co", "Co", "Co", "Co", "O", "O", "O", "O", "O", "O", "O", "O", "O", "O", "O", "O", "O", "O", "Pd", "Pd", "Pd", "Pd", "Pd", "Pd", "Pd", "Pd", "Pd", "Pd", "Pd", "Pd", "Pd", "Pd"], "cartesian_positions_angstrom": [[-5.243, 8.845, -13.572], [-5.821, 11.74, -13.562], [-7.866, 9.717, -13.552], [-2.107, 5.145, -13.55], [-0.117, 7.14, -13.545], [-4.695, 5.999, -13.543], [-1.543, 2.278, -13.539], [-2.668, 8.024, -13.54], [3.044, 3.407, -13.525], [0.445, 4.26, -13.527], [-3.274, 10.879, -13.531], [-8.416, 12.55, -13.519], [-10.425, 10.595, -13.493], [1.017, 1.417, -13.491], [-6.278, 10.126, -12.691], [-9.415, 13.834, -12.61], [2.006, 4.685, -12.605], [-3.146, 6.433, -12.608], [-0.568, 5.551, -12.598], [-2.574, 3.563, -12.602], [-5.696, 7.286, -12.597], [-6.86, 12.963, -12.583], [-3.721, 9.252, -12.587], [-1.117, 8.418, -12.576], [-8.847, 10.963, -12.563], [-4.286, 12.125, -12.566], [-0.009, 2.678, -12.55], [-11.455, 11.83, -12.512], [1.007, 5.965, -11.634], [-4.165, 7.671, -11.621], [-2.154, 9.69, -11.623], [-4.767, 10.516, -11.621], [-1.598, 6.807, -11.606], [-7.258, 11.341, -11.594], [-9.33, 9.387, -11.58], [1.566, 3.075, -11.565], [-3.532, 4.848, -11.574], [-6.698, 8.564, -11.577], [-0.508, 1.129, -11.529], [-7.867, 14.228, -11.526], [-1.092, 3.939, -11.468], [-9.921, 12.181, -11.352], [-6.172, 10.065, -10.02], [-2.002, 5.534, -9.976], [-10.153, 10.369, -9.926], [-1.775, 2.084, -9.929], [-9.91, 13.908, -9.89], [-1.994, 10.014, -9.633], [0.055, 5.952, -8.437], [-8.088, 10.067, -8.385], [-4.14, 10.017, -8.369], [-3.908, 5.985, -8.321], [0.101, 2.006, -8.302], [-8.003, 14.033, -8.275], [-8.04, 8.035, -7.057], [-7.978, 11.997, -6.998], [-4.007, 3.93, -7.044], [-3.997, 8.031, -7.004], [-0.009, 0.025, -6.968], [0.042, 4.041, -7.018], [-5.995, 12.011, -5.717], [-9.991, 12.008, -5.722], [-1.991, 8.002, -5.734], [-6.026, 8.002, -5.755], [2.006, 4.008, -5.701], [-1.99, 3.992, -5.75], [-6.003, 10.005, -4.164], [-10.005, 10.005, -4.164], [-2.001, 6.003, -4.164], [-6.003, 6.003, -4.164], [-10.005, 14.007, -4.164], [-2.001, 2.001, -4.164], [-4.002, 10.005, -2.616], [-8.004, 10.005, -2.616], [0.0, 6.003, -2.616], [-4.002, 6.003, -2.616], [-8.004, 14.007, -2.616], [0.0, 2.001, -2.616], [-8.004, 8.004, -1.308], [-8.004, 12.006, -1.308], [-4.002, 4.002, -1.308], [-4.002, 8.004, -1.308], [0.0, 0.0, -1.308], [0.0, 4.002, -1.308], [-6.003, 12.006, 0.0], [-10.005, 12.006, 0.0], [-2.001, 8.004, 0.0], [-6.003, 8.004, 0.0], [2.001, 4.002, 0.0], [-2.001, 4.002, 0.0], [-6.003, 10.005, 1.549], [-10.005, 10.005, 1.549], [-2.001, 6.003, 1.549], [-6.003, 6.003, 1.549], [-10.005, 14.007, 1.549], [-2.001, 2.001, 1.549], [-4.002, 10.005, 3.098], [-8.004, 10.005, 3.098], [0.0, 6.003, 3.098], [-4.002, 6.003, 3.098], [-8.004, 14.007, 3.098], [0.0, 2.001, 3.098], [-8.004, 8.004, 4.406], [-8.004, 12.006, 4.406], [-4.002, 4.002, 4.406], [-4.002, 8.004, 4.406], [0.0, 0.0, 4.406], [0.0, 4.002, 4.406], [-5.998, 11.974, 5.751], [-10.003, 11.976, 5.747], [-1.996, 7.991, 5.719], [-5.988, 7.993, 5.714], [1.982, 4.114, 5.68], [-2.005, 3.984, 5.71], [1.875, 2.092, 7.103], [-2.045, 5.971, 7.233], [-5.938, 5.999, 7.245], [-5.941, 9.96, 7.3], [1.988, 6.05, 7.325], [-9.922, 9.959, 7.319], [-8.124, 14.077, 8.618], [-3.897, 9.813, 8.816], [-0.079, 5.993, 8.818], [-7.903, 9.666, 8.88], [-3.978, 5.967, 8.869], [0.018, 2.146, 8.86], [-8.638, 12.716, 9.266], [3.967, 4.054, 9.862], [-0.264, 7.961, 10.116], [-3.754, 11.685, 10.197], [-3.643, 7.925, 10.31], [-0.142, 4.183, 10.394], [-8.077, 11.388, 10.454], [-1.89, 8.187, 11.315], [-6.474, 7.287, 11.642], [-4.927, 12.035, 11.667], [1.251, 4.604, 11.665], [-1.245, 5.405, 11.685], [-8.103, 15.836, 11.681], [-4.395, 9.136, 11.697], [-3.318, 3.56, 11.701], [-9.487, 10.998, 11.721], [-0.698, 2.79, 11.723], [-7.532, 12.838, 11.737], [-3.87, 6.46, 11.727], [-10.131, 13.82, 11.767], [-7.006, 10.163, 11.797], [-2.285, 6.749, 12.663], [-2.846, 9.64, 12.672], [-8.569, 14.193, 12.683], [-5.969, 13.343, 12.692], [2.847, 5.083, 12.688], [-5.414, 10.492, 12.711], [-10.557, 12.251, 12.717], [0.27, 5.913, 12.714], [0.87, 3.05, 12.749], [-4.329, 4.818, 12.744], [-1.749, 3.938, 12.757], [-7.433, 8.522, 12.767], [-4.887, 7.658, 12.76], [-7.987, 11.364, 12.882], [-3.276, 8.039, 13.627], [-6.992, 14.596, 13.635], [-0.746, 7.196, 13.642], [-3.846, 10.869, 13.653], [2.448, 3.483, 13.646], [0.377, 1.463, 13.666], [-2.188, 2.319, 13.667], [-5.345, 6.059, 13.669], [-2.79, 5.22, 13.675], [-6.378, 11.772, 13.698], [-0.184, 4.347, 13.695], [-5.888, 8.937, 13.701], [-9.037, 12.668, 13.71], [-8.469, 9.747, 13.727], [-9.041, 12.639, 15.696], [-7.018, 14.599, 15.652], [2.414, 3.467, 15.66], [-0.182, 4.326, 15.689], [0.385, 1.46, 15.673], [-2.181, 2.307, 15.675], [-0.745, 7.173, 15.663], [-3.306, 8.031, 15.656], [-2.765, 5.189, 15.681], [-5.329, 6.033, 15.677], [-3.872, 10.871, 15.671], [-6.433, 11.756, 15.696], [-5.89, 8.907, 15.693], [-8.467, 9.741, 15.709], [-9.045, 12.602, 17.679], [-7.043, 14.605, 17.66], [2.386, 3.455, 17.664], [-0.184, 4.306, 17.682], [0.385, 1.457, 17.671], [-2.184, 2.307, 17.677], [-0.751, 7.162, 17.665], [-3.327, 8.023, 17.658], [-2.753, 5.162, 17.674], [-5.327, 6.023, 17.669], [-3.898, 10.885, 17.669], [-6.471, 11.742, 17.682], [-5.9, 8.883, 17.681], [-8.471, 9.742, 17.69], [-9.496, 11.01, 18.633], [-7.492, 13.013, 18.631], [-10.068, 13.87, 18.63], [-0.635, 2.717, 18.643], [-8.067, 15.87, 18.627], [1.368, 4.718, 18.639], [-1.204, 5.574, 18.639], [-3.775, 6.432, 18.629], [-3.205, 3.572, 18.637], [-1.775, 8.431, 18.626], [-4.345, 9.291, 18.63], [-6.919, 10.15, 18.641], [-6.348, 7.29, 18.632], [-4.918, 12.151, 18.64], [-5.94, 13.421, 19.597], [-7.941, 11.423, 19.588], [-10.515, 12.28, 19.588], [-1.08, 1.124, 19.606], [-8.513, 14.281, 19.584], [0.921, 3.128, 19.601], [-1.655, 3.985, 19.61], [-4.227, 4.842, 19.593], [0.348, 5.985, 19.602], [-2.224, 6.844, 19.594], [-4.793, 7.7, 19.589], [-7.365, 8.558, 19.597], [-2.79, 9.699, 19.589], [-5.362, 10.558, 19.596], [-8.516, 14.283, 21.574], [-10.535, 12.269, 21.578], [2.905, 5.128, 21.611], [0.345, 5.964, 21.596], [0.91, 3.106, 21.598], [-1.668, 3.969, 21.614], [-4.231, 4.827, 21.588], [-2.802, 9.688, 21.582], [-2.234, 6.821, 21.594], [-4.797, 7.69, 21.583], [-7.376, 8.547, 21.589], [-5.954, 13.422, 21.595], [-5.364, 10.56, 21.589], [-7.938, 11.402, 21.571]]}, "structure_relaxed_in_r2scan": {"lattice_angstrom": [[4.002, 4.002, 0.0], [-12.006, 12.006, 0.0], [-2.696, 2.542, 37.182]], "species": ["O", "O", "O", "O", "O", "O", "O", "O", "O", "O", "O", "O", "O", "O", "Co", "Co", "Co", "Co", "Co", "Co", "Co", "Co", "Co", "Co", "Co", "Co", "Co", "Co", "O", "O", "O", "O", "O", "O", "O", "O", "O", "O", "O", "O", "O", "O", "In", "In", "In", "In", "In", "In", "P", "P", "P", "P", "P", "P", "Ga", "Ga", "Ga", "Ga", "Ga", "Ga", "P", "P", "P", "P", "P", "P", "In", "In", "In", "In", "In", "In", "P", "P", "P", "P", "P", "P", "Ga", "Ga", "Ga", "Ga", "Ga", "Ga", "P", "P", "P", "P", "P", "P", "In", "In", "In", "In", "In", "In", "P", "P", "P", "P", "P", "P", "Ga", "Ga", "Ga", "Ga", "Ga", "Ga", "P", "P", "P", "P", "P", "P", "In", "In", "In", "In", "In", "In", "P", "P", "P", "P", "P", "P", "O", "Ga", "Ga", "Ga", "Ga", "Ga", "Ga", "O", "O", "O", "O", "O", "O", "O", "O", "O", "O", "O", "O", "O", "O", "Co", "Co", "Co", "Co", "Co", "Co", "Co", "Co", "Co", "Co", "Co", "Co", "Co", "Co", "O", "O", "O", "O", "O", "O", "O", "O", "O", "O", "O", "O", "O", "O", "Pd", "Pd", "Pd", "Pd", "Pd", "Pd", "Pd", "Pd", "Pd", "Pd", "Pd", "Pd", "Pd", "Pd", "O", "O", "O", "O", "O", "O", "O", "O", "O", "O", "O", "O", "O", "O", "Co", "Co", "Co", "Co", "Co", "Co", "Co", "Co", "Co", "Co", "Co", "Co", "Co", "Co", "O", "O", "O", "O", "O", "O", "O", "O", "O", "O", "O", "O", "O", "O", "Pd", "Pd", "Pd", "Pd", "Pd", "Pd", "Pd", "Pd", "Pd", "Pd", "Pd", "Pd", "Pd", "Pd"], "cartesian_positions_angstrom": [[-5.253, 8.83, -13.583], [-5.825, 11.726, -13.568], [-7.867, 9.702, -13.559], [-2.107, 5.135, -13.563], [-0.119, 7.133, -13.565], [-4.699, 5.983, -13.561], [-1.54, 2.27, -13.557], [-2.677, 8.008, -13.553], [3.05, 3.406, -13.541], [0.448, 4.252, -13.542], [-3.279, 10.865, -13.542], [-8.417, 12.535, -13.525], [-10.424, 10.583, -13.503], [1.02, 1.4, -13.507], [-6.286, 10.11, -12.688], [-9.419, 13.825, -12.624], [2.007, 4.678, -12.614], [-3.154, 6.412, -12.617], [-0.571, 5.536, -12.611], [-2.577, 3.551, -12.615], [-5.704, 7.268, -12.61], [-6.868, 12.947, -12.586], [-3.733, 9.228, -12.595], [-1.123, 8.396, -12.59], [-8.853, 10.947, -12.565], [-4.293, 12.106, -12.57], [-0.012, 2.665, -12.566], [-11.457, 11.815, -12.518], [1.004, 5.949, -11.636], [-4.18, 7.646, -11.613], [-2.165, 9.662, -11.625], [-4.774, 10.502, -11.611], [-1.608, 6.782, -11.601], [-7.264, 11.328, -11.579], [-9.343, 9.37, -11.574], [1.56, 3.068, -11.57], [-3.54, 4.83, -11.575], [-6.707, 8.542, -11.556], [-0.514, 1.122, -11.525], [-7.872, 14.217, -11.522], [-1.103, 3.918, -11.469], [-9.938, 12.148, -11.306], [-6.165, 10.043, -10.027], [-2.008, 5.506, -9.977], [-10.154, 10.364, -9.924], [-1.786, 2.136, -9.933], [-9.916, 13.898, -9.91], [-1.978, 10.062, -9.659], [0.055, 5.967, -8.428], [-8.085, 10.059, -8.373], [-4.124, 10.019, -8.362], [-3.91, 5.994, -8.305], [0.104, 2.005, -8.297], [-8.011, 14.028, -8.267], [-8.039, 8.032, -7.056], [-7.984, 11.994, -7.001], [-4.005, 3.935, -7.049], [-3.997, 8.028, -7.008], [-0.009, 0.025, -6.978], [0.04, 4.045, -7.031], [-5.998, 12.011, -5.706], [-9.993, 12.006, -5.708], [-1.994, 8.005, -5.72], [-6.027, 8.008, -5.739], [2.006, 4.008, -5.691], [-1.989, 3.996, -5.735], [-6.003, 10.005, -4.164], [-10.005, 10.005, -4.164], [-2.001, 6.003, -4.164], [-6.003, 6.003, -4.164], [-10.005, 14.007, -4.164], [-2.001, 2.001, -4.164], [-4.002, 10.005, -2.616], [-8.004, 10.005, -2.616], [0.0, 6.003, -2.616], [-4.002, 6.003, -2.616], [-8.004, 14.007, -2.616], [0.0, 2.001, -2.616], [-8.004, 8.004, -1.308], [-8.004, 12.006, -1.308], [-4.002, 4.002, -1.308], [-4.002, 8.004, -1.308], [0.0, 0.0, -1.308], [0.0, 4.002, -1.308], [-6.003, 12.006, 0.0], [-10.005, 12.006, 0.0], [-2.001, 8.004, 0.0], [-6.003, 8.004, 0.0], [2.001, 4.002, 0.0], [-2.001, 4.002, 0.0], [-6.003, 10.005, 1.549], [-10.005, 10.005, 1.549], [-2.001, 6.003, 1.549], [-6.003, 6.003, 1.549], [-10.005, 14.007, 1.549], [-2.001, 2.001, 1.549], [-4.002, 10.005, 3.098], [-8.004, 10.005, 3.098], [0.0, 6.003, 3.098], [-4.002, 6.003, 3.098], [-8.004, 14.007, 3.098], [0.0, 2.001, 3.098], [-8.004, 8.004, 4.406], [-8.004, 12.006, 4.406], [-4.002, 4.002, 4.406], [-4.002, 8.004, 4.406], [0.0, 0.0, 4.406], [0.0, 4.002, 4.406], [-5.999, 11.974, 5.739], [-10.0, 11.979, 5.74], [-1.996, 7.991, 5.71], [-5.99, 7.997, 5.7], [1.984, 4.112, 5.67], [-2.003, 3.981, 5.703], [1.87, 2.093, 7.107], [-2.04, 5.969, 7.236], [-5.936, 6.003, 7.241], [-5.934, 9.957, 7.299], [1.99, 6.044, 7.333], [-9.9, 9.958, 7.317], [-8.107, 14.104, 8.604], [-3.895, 9.816, 8.811], [-0.073, 5.992, 8.819], [-7.893, 9.673, 8.884], [-3.98, 5.969, 8.864], [0.031, 2.149, 8.865], [-8.581, 12.722, 9.221], [4.033, 4.057, 9.889], [-0.277, 7.962, 10.122], [-3.749, 11.684, 10.206], [-3.642, 7.919, 10.3], [-0.127, 4.179, 10.391], [-8.062, 11.4, 10.457], [-1.895, 8.18, 11.248], [-6.469, 7.29, 11.621], [-4.928, 12.039, 11.657], [1.254, 4.61, 11.653], [-1.241, 5.405, 11.668], [-8.108, 15.837, 11.684], [-4.387, 9.134, 11.68], [-3.313, 3.563, 11.686], [-9.489, 11.008, 11.696], [-0.697, 2.804, 11.71], [-7.533, 12.847, 11.723], [-3.87, 6.469, 11.717], [-10.134, 13.83, 11.758], [-7.001, 10.174, 11.779], [-2.287, 6.756, 12.662], [-2.848, 9.649, 12.668], [-8.574, 14.2, 12.69], [-5.97, 13.357, 12.689], [2.848, 5.093, 12.694], [-5.413, 10.504, 12.713], [-10.552, 12.264, 12.724], [0.269, 5.918, 12.706], [0.868, 3.06, 12.748], [-4.325, 4.821, 12.738], [-1.744, 3.948, 12.755], [-7.43, 8.532, 12.763], [-4.881, 7.666, 12.757], [-7.987, 11.375, 12.878], [-3.274, 8.047, 13.628], [-6.997, 14.601, 13.638], [-0.755, 7.197, 13.638], [-3.852, 10.882, 13.66], [2.44, 3.488, 13.655], [0.375, 1.471, 13.672], [-2.192, 2.324, 13.666], [-5.349, 6.062, 13.667], [-2.783, 5.227, 13.681], [-6.384, 11.782, 13.701], [-0.183, 4.353, 13.693], [-5.888, 8.944, 13.696], [-9.039, 12.674, 13.716], [-8.471, 9.753, 13.723], [-9.046, 12.648, 15.711], [-7.018, 14.601, 15.671], [2.412, 3.473, 15.678], [-0.187, 4.335, 15.697], [0.382, 1.467, 15.689], [-2.182, 2.31, 15.688], [-0.747, 7.176, 15.672], [-3.306, 8.034, 15.666], [-2.769, 5.194, 15.689], [-5.332, 6.04, 15.687], [-3.874, 10.882, 15.682], [-6.435, 11.76, 15.707], [-5.892, 8.914, 15.702], [-8.468, 9.748, 15.718], [-9.045, 12.606, 17.696], [-7.043, 14.606, 17.679], [2.388, 3.456, 17.684], [-0.183, 4.308, 17.694], [0.386, 1.458, 17.689], [-2.182, 2.308, 17.69], [-0.749, 7.163, 17.678], [-3.324, 8.023, 17.672], [-2.753, 5.163, 17.687], [-5.324, 6.025, 17.68], [-3.896, 10.885, 17.684], [-6.47, 11.744, 17.697], [-5.898, 8.886, 17.692], [-8.47, 9.745, 17.702], [-9.498, 11.01, 18.656], [-7.494, 13.012, 18.655], [-10.07, 13.87, 18.655], [-0.636, 2.717, 18.663], [-8.068, 15.87, 18.651], [1.367, 4.717, 18.659], [-1.205, 5.573, 18.657], [-3.775, 6.432, 18.649], [-3.206, 3.572, 18.655], [-1.774, 8.431, 18.644], [-4.346, 9.29, 18.649], [-6.919, 10.15, 18.66], [-6.347, 7.29, 18.651], [-4.919, 12.15, 18.659], [-5.945, 13.417, 19.624], [-7.946, 11.417, 19.616], [-10.521, 12.276, 19.618], [-1.087, 1.123, 19.633], [-8.519, 14.277, 19.615], [0.914, 3.125, 19.629], [-1.66, 3.982, 19.634], [-4.231, 4.837, 19.616], [0.342, 5.981, 19.626], [-2.227, 6.841, 19.618], [-4.797, 7.696, 19.613], [-7.369, 8.552, 19.62], [-2.795, 9.695, 19.611], [-5.366, 10.554, 19.62], [-8.523, 14.274, 21.61], [-10.541, 12.261, 21.615], [2.9, 5.124, 21.643], [0.342, 5.959, 21.628], [0.907, 3.096, 21.632], [-1.669, 3.961, 21.642], [-4.234, 4.821, 21.615], [-2.808, 9.684, 21.61], [-2.236, 6.817, 21.622], [-4.8, 7.683, 21.612], [-7.382, 8.536, 21.616], [-5.963, 13.416, 21.626], [-5.372, 10.554, 21.619], [-7.946, 11.39, 21.603]]}}], "notes_on_the_results": {"notes": ["at electron barriers under 0.15 eV the Fermi level is inside r²SCAN's own conduction band, whose electrons may hold the barrier up", "in 1 of its 2 cells the two crystals have mixed, so the interface isn't abrupt: the barrier there is that of the mixed layer found, and not of the contact's own crystal and face, and the interface energy includes the heat of that reaction, as far as this thin cell and short search let it go", "the search could add or remove atoms at the chemical potentials given, as if from a reservoir, and the interface energy includes what that gained; had the two crystals been their only source, with pure elements left over or the alloy's proportions shifted, the same cells would give 0.43 J/m², or less if those elements reacted in turn", "along (001) this ordered alloy is a stack of pure planes, and the search tried only three of each face's four endings, so which parent compound's layer meets the contact, and a surplus of up to a plane, may come from that limit or from only a slight preference"]}, "run_times": ["structure search with the learned potential PET-MAD, 3 runs (219 to 256 atoms): 1,160 to 1,522 s each on 16 vCPUs (AMD EPYC).", "r²SCAN relaxation in our DFT code, 2 runs (219 to 245 atoms): 295 to 838 s each on 16 vCPUs (AMD EPYC).", "r²SCAN single point in our DFT code (219 atoms): 945 s on 60 vCPUs (AMD EPYC).", "r²SCAN single point in our DFT code (245 atoms): 285 s on 60 vCPUs (AMD EPYC)."]}